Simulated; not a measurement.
{"formula": "ZnMoF6", "space_group": "R-3", "property": "dielectric response", "method": {"name": "r²SCAN+U (U = 2.7 eV on Mo) finite displacements for the vibrations and the Born charges, by forces and Berry phases, and HSE06 perturbation theory for the electronic permittivity, at 0 K, in its magnetic order", "program": "dft", "known_error": "In our tests of this method on magnetic insulators in which HSE06 gave a value, most of them with a U, the electronic permittivity was typically 5% from the measured one (12 crystals, whose mean errors reached 10%), and the static one typically 7% (15, many measured at room temperature, whose mean errors reached 21%), but no tested crystal had a moment on a 4d or 5d metal."}, "notes": ["Perturbation theory here doesn't take r²SCAN with spin, so the electronic permittivity is HSE06's, on the same structure.", "The indices and the reflectance, at normal incidence, hold well below the gap and above the vibrations, and the polarisability is by Clausius and Mossotti's relation. A single permittivity is a mean over directions, and the single index and the reflectance follow from the mean electronic permittivity. The principal indices are listed lowest first, and the birefringence is their spread.", "Tensors have x along a and y in the plane of a and b, and a Born tensor is that of the atom at its site's listed position, with a row for each direction of the field.", "The listed frequencies are harmonic, at Γ and transverse, with each degenerate set given once. Stability away from Γ wasn't calculated.", "The remaining notes are on the crystal's structure and ground state.", "The gap in r²SCAN+U may be too narrow, but a U on Mo or W can also open a gap in a crystal that is really a metal.", "r²SCAN+U can choose the wrong magnetic order, or give one to a crystal that really has none."], "caution": "The crystal's structure or ground state is in some doubt; see the notes after the results.", "structure": {"cell": {"a": 5.077, "c": 14.115}, "sites": [["Zn", "3a", 0, 0, 0], ["Mo", "3b", 0, 0, 0.5], ["F", "18f", 0.0075, 0.3733, 0.2498]], "relaxed_in": "r²SCAN+U (U = 2.7 eV on Mo)", "starting_structure": "a calculated one from the Materials Project"}, "values": {"static_permittivity": 6.87, "electronic_permittivity": 2.43, "ionic_permittivity": 4.43, "refractive_index": 1.56, "principal_refractive_indices": [1.552, 1.552, 1.575], "birefringence": 0.023, "reflectance_below_the_gap": 0.048, "electronic_polarisability_Å3_per_formula_unit": 8.1, "static_permittivity_tensor": [[6.82, 0, 0], [0, 6.82, 0], [0, 0, 6.95]], "electronic_permittivity_tensor": [[2.41, 0, 0], [0, 2.41, 0], [0, 0, 2.48]], "born_charges_e": [{"site": "Zn", "mean": 2.6, "tensor": [[2.51, -0.37, 0], [0.37, 2.51, 0], [0, 0, 2.78]]}, {"site": "Mo", "mean": 4.46, "tensor": [[4.37, 0.36, 0], [-0.36, 4.37, 0], [0, 0, 4.64]]}, {"site": "F", "mean": -1.18, "tensor": [[-1.18, -0.52, 0.62], [-0.52, -1.11, 0.53], [0.6, 0.53, -1.24]]}], "infrared_active_frequencies_cm-1": [133, 175, 192, 214, 319, 321, 518, 532], "permittivity_that_each_adds": [1.45, 0.82, 0.39, 0.2, 0.32, 0.03, 0.78, 0.43], "other_optical_frequencies_cm-1": [118, 197, 219, 248, 333, 640], "highest_polar_longitudinal_frequency_cm-1": 671}, "ground_state": {"method": "r²SCAN+U", "program": "dft", "energy_above_hull_meV_per_atom": 0, "magnetic_order": "ferromagnetic", "kind_of_order_is_decided_in_this_method": false}, "notes_on_the_results": {"notes": ["Of the 4.43 that the ions add to the mean permittivity, 1.45 comes from the vibration at 133 cm⁻¹ (kinetic energy 84% F and 13% Zn), 0.82 from that at 175 cm⁻¹ (51% Zn and 49% F) and 0.78 from that at 518 cm⁻¹ (78% F and 22% Mo). The polar vibrations' mean frequency, weighted by what each adds and taken over inverse squares, is 184 cm⁻¹.", "The lowest optical vibration's kinetic energy is 100% F, and the highest one's 100% F.", "The structure's symmetry forbids piezoelectricity.", "For comparison, the crystal was relaxed again and calculated wholly in PBEsol, with a U of 4.38 eV on Mo. Its volume there is 3.0% larger. Its gap on the k-mesh is then 2.05 eV. That gives a mean electronic permittivity of 2.61 and a static one of 7.13, with the lowest vibration at 102 cm⁻¹. That relaxation, and any run in PBEsol with phonons or Berry phases, count in this record's times, but not in its values.", "The remaining notes are on the crystal's structure and ground state.", "The magnetic order is undecided, since the lowest states are too close to rank with confidence.", "The gap depends on the order: in r²SCAN+U and on the same k-points, another state, with opposed spins and no net moment, has a gap that is 0.05 eV wider."]}, "run_times": {"this_property": ["r²SCAN+U finite-difference Γ-point phonons with their ground state (8 atoms, 162 k-points, spin-polarised): 70 s on 16 vCPUs (AMD EPYC).", "r²SCAN+U single point with Berry-phase polarisation (8 atoms, 6×6×6 k-mesh, spin-polarised): 10 s on 4 vCPUs (AMD EPYC).", "r²SCAN+U single point with Berry-phase polarisation, 8 runs (8 atoms, 6×6×6 k-mesh, spin-polarised): 13 to 32 s each on 16 vCPUs (AMD EPYC), summing to 2.7 min.", "HSE06 single point (8 atoms, 50 k-points, spin-polarised): 34 s on 16 vCPUs (AMD EPYC).", "HSE06 DFPT permittivity and Born charges with their ground state (8 atoms, 50 k-points, further k-points of its own for the field's response, spin-polarised): 83 s on 16 vCPUs (AMD EPYC).", "PBEsol+U single point, 5 runs (8 atoms, spin-polarised): from 4 s (4×4×4 k-mesh, light settings) to 10 s (7×7×7 k-mesh) on 4 vCPUs (AMD EPYC), summing to 32 s.", "PBEsol+U search for the lowest filling of the orbitals, 2 runs (8 atoms, 25 k-points, spin-polarised, light settings): 2 to 11 s each on 4 vCPUs (AMD EPYC).", "PBEsol+U relaxation (8 atoms, 98 k-points, spin-polarised, 7 steps): 13 s on 4 vCPUs (AMD EPYC).", "PBEsol+U single point with band energies, 2 runs (8 atoms, 7×7×7 k-mesh, spin-polarised): 9 s (bands at 33 k-points) and 12 s (bands at 93 k-points) on 4 vCPUs (AMD EPYC).", "PBEsol+U DFPT Γ-point phonons, permittivity and Born charges with their ground state (8 atoms, 162 k-points, further k-points of its own for the field's response, spin-polarised): 37 s on 16 vCPUs (Intel Xeon).", "Together these used 1.8 vCPU-hours."]}}